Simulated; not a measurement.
{"formula": "La3NbO7", "space_group": "Cmcm", "property": "Seebeck coefficient against doping and temperature", "of": {"carriers": "holes"}, "method": {"name": "Boltzmann equation at a constant relaxation time, on r²SCAN's bands with spin–orbit coupling", "program": "The DFT code and BoltzTraP2 26.3.1", "known_error": "In our only tests with gaps over 1 eV in r²SCAN, on three oxides and TiCoSb, whose gaps reach 2.2 eV, it fell short of all 14 measured coefficients, typically by a third."}, "notes": ["BoltzTraP2 interpolated the bands from 208 k-points that symmetry leaves distinct, and misses further points near the edges by about 1 meV.", "Each mass is that of one parabolic band with as many holes and the same conductivity or Seebeck coefficient.", "The values without an axis are for grains of all orientations side by side.", "While one sign of carrier conducts, the coefficient depends on how the relaxation time changes with energy, and not on its length. The second set of values has scattering in proportion to the density of states, which in doped crystals missed measurements by more, nearly always falling short, and sometimes had the wrong sign.", "The highest power factor is sought among the dopings of 10¹⁷ to 10²¹ per cm³ that give the coefficient the carriers' own sign, and leave the Fermi level within 0.5 eV of the gap.", "Doping only moves the Fermi level in the static crystal's bands, which is crude at 10²¹ per cm³. Phonon drag and polarons are left out, and whether the crystal can be so doped or so heated isn't calculated.", "The remaining notes are on the crystal's structure and ground state.", "A measured crystal that otherwise matches it is reported with a distortion to a lower symmetry, which the calculated one lacks.", "In a wide-gap oxide of Ti, V, Nb, Ta, Mo or W, the gap in r²SCAN is typically 0 to 15% below the measured edge of absorption, by our tests."], "structure": {"cell": {"a": 11.194, "b": 7.56, "c": 7.785}, "sites": [["La", "4a", 0, 0, 0], ["La", "8g", 0.2257, 0.3004, 0.25], ["Nb", "4b", 0, 0.5, 0], ["O", "4c", 0, 0.435, 0.25], ["O", "8g", 0.1301, 0.0254, 0.25], ["O", "16h", 0.1244, 0.3149, 0.534]], "relaxed_in": "r²SCAN", "starting_structure": "a calculated one from the Materials Project"}, "values": {"net_doping_per_cm3": [1e+18, 1e+19, 1e+20, 1e+21], "seebeck_coefficient_microvolt_per_K": {"300 K": [624, 426, 232, 77], "600 K": [712, 513, 317, 136], "900 K": [763, 565, 368, 177]}, "seebeck_coefficient_with_scattering_by_density_of_states_microvolt_per_K": {"300 K": [578, 381, 190, 29], "600 K": [655, 456, 260, 72], "900 K": [704, 506, 308, 114]}, "seebeck_coefficient_by_axis_microvolt_per_K": {"a": {"300 K": [650, 452, 258, 107], "600 K": [750, 552, 355, 171], "900 K": [794, 596, 398, 204]}, "b": {"300 K": [617, 419, 224, 62], "600 K": [694, 496, 298, 113], "900 K": [742, 544, 346, 154]}, "c": {"300 K": [625, 427, 232, 83], "600 K": [721, 523, 327, 154], "900 K": [783, 585, 388, 201]}}, "conductivity_over_relaxation_time_1e18_per_ohm_m_s": {"300 K": [0.013, 0.13, 1.3, 11], "600 K": [0.01, 0.1, 1.0, 8.4], "900 K": [0.0073, 0.073, 0.72, 6.2]}, "conductivity_over_relaxation_time_by_axis_1e18_per_ohm_m_s": {"a": {"300 K": [0.0074, 0.075, 0.77, 8.8], "600 K": [0.0078, 0.078, 0.79, 7.8], "900 K": [0.0066, 0.066, 0.66, 6.2]}, "b": {"300 K": [0.026, 0.26, 2.5, 20], "600 K": [0.019, 0.19, 1.8, 14], "900 K": [0.012, 0.12, 1.2, 9.7]}, "c": {"300 K": [0.0047, 0.047, 0.47, 3.9], "600 K": [0.0039, 0.039, 0.39, 3.3], "900 K": [0.003, 0.03, 0.3, 2.6]}}, "fermi_level_below_the_valence_band_top_eV": {"300 K": [-0.13, -0.07, 0.0, 0.11], "600 K": [-0.31, -0.19, -0.07, 0.08], "900 K": [-0.53, -0.35, -0.17, 0.03]}, "conductivity_mass_in_electron_masses": {"300 K": [2.2, 2.2, 2.2, 2.6], "600 K": [2.8, 2.8, 2.8, 3.4], "900 K": [3.9, 3.9, 3.9, 4.6]}, "seebeck_mass_in_electron_masses": {"300 K": [2.8, 2.8, 2.7, 2.7], "600 K": [2.7, 2.7, 2.7, 2.7], "900 K": [2.7, 2.7, 2.7, 2.6]}, "highest_power_factor_over_relaxation_time_1e10_W_per_m_K2_s": {"300 K": 8.0, "600 K": 16, "900 K": 19}, "doping_at_that_power_factor_per_cm3": {"300 K": 3e+20, "600 K": 6e+20, "900 K": 9e+20}, "seebeck_coefficient_at_that_power_factor_microvolt_per_K": {"300 K": 149, "600 K": 169, "900 K": 183}, "gap_of_these_bands_eV": 3.34}, "ground_state": {"method": "r²SCAN", "program": "dft", "energy_above_hull_meV_per_atom": 0, "magnetic_order": "none"}, "notes_on_the_results": {"notes": ["The bands have a gap of 3.34 eV, against a gap of 3.35 eV without spin–orbit coupling. r²SCAN puts empty f bands too low and filled ones too high, so these results would be unreliable if the narrow f bands of La lay near a band edge, which this calculation doesn't tell.", "Within 0.3 eV of their top, the valence bands have maxima at the zone-boundary point k = (1, 0, 0) (one valley). Here k is in the reciprocal axes of the conventional cell. Valleys with a barrier of under 15 meV between them count as one."]}, "run_times": {"this_property": ["r²SCAN+SOC single point with band energies, 3 runs (22 atoms, 36 k-points): from 89 s (bands at 32 k-points) to 6.5 min (bands at 156 k-points) on 16 vCPUs (AMD EPYC), summing to 11 min.", "BoltzTraP2, band interpolation and Boltzmann transport (22 atoms, 24 bands, 208 irreducible k-points): 7 s on 4 vCPUs (AMD EPYC).", "BoltzTraP2, band interpolation and search for valleys (22 atoms, 24 bands, 208 irreducible k-points): 3 s on 4 vCPUs (AMD EPYC).", "Together these used 3.0 vCPU-hours."]}}